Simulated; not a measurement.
{"formula": "DyRh3C", "space_group": "Pm-3m", "property": "Seebeck coefficient against doping and temperature", "of": {"carriers": "electrons"}, "method": {"name": "Boltzmann equation at a constant relaxation time, on HSE06's bands without spin–orbit coupling, as our own script fitted them to its levels and r²SCAN's", "program": "Our DFT code and BoltzTraP2 26.3.1", "known_error": "In our tests on five undoped semimetals at 300 K, it had the wrong sign in two, and missed the measured coefficients by 8 to 79 μV/K, while it gave another, Fe₂VAl, a false gap of about 1 eV. In later tests with our DFT code on ScAs and WSi₂, whose bands overlap by over 1 eV, it had the right signs, and missed their small coefficients by up to 7 μV/K. Our only test on a doped crystal whose bands overlap by over 0.1 eV in r²SCAN was Cu₃SbSe₄, which is really a semiconductor, and there it missed measured coefficients by up to 370 μV/K. Those tests were with spin–orbit coupling."}, "notes": ["Each mass is that of one parabolic band with as many electrons and the same conductivity or Seebeck coefficient. Those are of the electrons alone, and count the undoped crystal's own among them.", "While one sign of carrier conducts, the coefficient depends on how the relaxation time changes with energy, and not on its length. The second set of values has scattering in proportion to the density of states, which in doped crystals missed measurements by more, nearly always falling short, and sometimes had the wrong sign. Among undoped semimetals it had the measured sign in CoSi, NbP, NbAs, TaAs and ScAs, but on r²SCAN's bands not in Fe₂VAl.", "Doping only moves the Fermi level in the static crystal's bands, which is crude at 10²¹ per cm³. Phonon drag and polarons are left out, and whether the crystal can be so doped or so heated isn't calculated.", "The remaining notes are on the crystal's structure and ground state.", "Dy is calculated as trivalent, with its 4f electrons held in the core, so their moment and levels are left out. Its PAW file is pslibrary's, regenerated with an added f projector that was set by agreement with VASP."], "caution": "Some of these results are doubtful; see the notes after them.", "structure": {"cell": {"a": 4.143}, "sites": [["Dy", "1a", 0, 0, 0], ["Rh", "3c", 0, 0.5, 0.5], ["C", "1b", 0.5, 0.5, 0.5]], "relaxed_in": "r²SCAN", "starting_structure": "a calculated one from the Materials Project"}, "values": {"net_doping_per_cm3": [1e+18, 1e+19, 1e+20, 1e+21], "seebeck_coefficient_microvolt_per_K": {"300 K": [-6, -6, -7, -8], "600 K": [-11, -11, -12, -16], "900 K": [-6, -6, -9, -22]}, "seebeck_coefficient_with_scattering_by_density_of_states_microvolt_per_K": {"300 K": [8, 8, 7, 6], "600 K": [14, 14, 14, 13], "900 K": [13, 13, 15, 20]}, "conductivity_over_relaxation_time_1e18_per_ohm_m_s": {"300 K": [100, 100, 100, 120], "600 K": [100, 100, 100, 120], "900 K": [100, 100, 110, 120]}, "undoped_seebeck_coefficient_microvolt_per_K": {"300 K": -6, "600 K": -11, "900 K": -6}, "undoped_seebeck_coefficient_with_scattering_by_density_of_states_microvolt_per_K": {"300 K": 8, "600 K": 14, "900 K": 13}, "undoped_conductivity_over_relaxation_time_1e18_per_ohm_m_s": {"300 K": 100, "600 K": 100, "900 K": 100}, "undoped_carriers_of_each_sign_per_cm3": {"300 K": 6.7e+20, "600 K": 6.9e+20, "900 K": 7.4e+20}, "fermi_level_above_the_conduction_band_bottom_eV": {"300 K": [0.23, 0.24, 0.25, 0.4], "600 K": [0.23, 0.23, 0.25, 0.39], "900 K": [0.22, 0.23, 0.24, 0.38]}, "conductivity_mass_in_electron_masses": {"300 K": [0.67, 0.67, 0.67, 0.71], "600 K": [0.68, 0.68, 0.68, 0.72], "900 K": [0.7, 0.7, 0.7, 0.75]}, "seebeck_mass_in_electron_masses": {"300 K": [1.2, 1.2, 1.2, 1.1], "600 K": [1.2, 1.2, 1.2, 1.2], "900 K": [1.2, 1.2, 1.2, 1.2]}, "highest_power_factor_over_relaxation_time_1e10_W_per_m_K2_s": {"300 K": 0.76, "600 K": 2.9, "900 K": 5.5}, "doping_at_that_power_factor_per_cm3": {"300 K": 1e+21, "600 K": 1e+21, "900 K": 1e+21}, "seebeck_coefficient_at_that_power_factor_microvolt_per_K": {"300 K": -8, "600 K": -16, "900 K": -22}, "overlap_of_these_bands_eV": 1.52}, "ground_state": {"method": "r²SCAN", "program": "our DFT code", "energy_above_hull_meV_per_atom": 17, "magnetic_order_without_4f_moments": "none"}, "notes_on_the_results": {"notes": ["The bands are r²SCAN's, corrected by a fit to HSE06's own levels at 58 k-points. Near the edges the fit misses a point that is left out of it by about 6 meV, on average.", "The bands have an overlap of 1.52 eV, against an overlap of 1.44 eV in r²SCAN. A narrow gap or an overlap can change much with the method, and these results with it. The 4f electrons of Dy are held in the core. That leaves out their moments, which would scatter the carriers, and their levels, which may lie in the gap and trap them.", "Within 0.3 eV of their bottom, the conduction bands have minima at Γ (one valley, shared by 2 bands).", "These bands leave out spin–orbit coupling, which our DFT code can't give with the PAW files that we made to hold 4f in the core. It would change the coefficient wherever it splits or moves a band's edge, and may well split the electrons', which several bands share. In VASP's r²SCAN, the bands have an overlap of 1.17 eV with it, and an overlap of 1.42 eV without.", "BoltzTraP2 interpolated the bands from 685 k-points that symmetry leaves distinct, and misses further points in and around the overlap by about 3 meV.", "If the real crystal has a gap, even HSE06 may leave it too narrow or closed, since the structure was relaxed without one, which can move the bonds that set it.", "The undoped crystal's own electrons and holes change the coefficient by 10 μV/K or more up to 10²¹ per cm³ at 300 K, up to 10²¹ at 600 K and up to 10²¹ at 900 K, and the second set's often at heavier doping and lower temperature too. Those values hang on the overlap, and on giving electrons and holes the same relaxation time.", "The undoped values hang on the overlap, and the coefficient above all on the assumption that electrons and holes have the same relaxation time. At 300, 600 and 900 K the two sets disagree even in its sign, so the bands alone don't settle it.", "The highest power factor is sought among the dopings of 10¹⁷ to 10²¹ per cm³ that give the coefficient the carriers' own sign, and leave the Fermi level within 0.5 eV of the overlap. At 300, 600 and 900 K it is still rising at one of those limits. At 300, 600 and 900 K its coefficient is under 100 μV/K in size, so the carriers' own conduction of heat would leave a poor thermoelectric."]}, "run_times": {"this_property": ["Our DFT code, r²SCAN single point with band energies, 8 runs (5 atoms, 686 k-points): from 6 s (bands at 10 k-points) to 14 s (bands at 245 k-points) on 4 vCPUs (AMD EPYC), summing to 71 s.", "Gaussian-process model of a hybrid's correction to the bands, 3 runs: 1 to 2 s each on 4 vCPUs (Intel Xeon), summing to 5 s.", "Our DFT code, HSE06 single point with band energies, 2 runs (5 atoms, 5×5×5 k-mesh, light settings): 95 s (bands at 20 k-points) and 2.1 min (bands at 28 k-points) on 16 vCPUs (AMD EPYC).", "BoltzTraP2, band interpolation and Boltzmann transport (5 atoms, 9 bands, 685 irreducible k-points): 47 s on 4 vCPUs (Intel Xeon).", "BoltzTraP2, band interpolation and search for valleys (5 atoms, 9 bands, 685 irreducible k-points): 40 s on 4 vCPUs (Intel Xeon).", "Together these used 70 vCPU-minutes."]}}